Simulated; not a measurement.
{"formula": "C5H4N2O4Zn", "space_group": "P2_1/c", "property": "Bader charges", "method": {"name": "r²SCAN+rVV10, with Bader's analysis of the density", "program": "our DFT code", "known_error": "In our tests on over 100 crystals, our DFT code's and VASP's mean charges of an element differed by 0.01 e in the median, and by about 0.3 e at most, in perchlorates, where our DFT code's match a calculation with all the electrons."}, "notes": ["Sites are numbered by element in the order of the structure's list, and are given only where an element's atoms differ by 0.05 e or more.", "A Bader charge is not an oxidation state: in a salt it's usually smaller, and in an alloy it also counts how the atoms share the space.", "Our own script averages the atoms' charges, and gives any maximum of the density on a bond between two like atoms of a non-metal or metalloid to those atoms.", "The remaining notes are on the crystal's structure and ground state.", "The gap in r²SCAN+rVV10 is typically 20 to 30% too narrow, by our tests."], "values": {"mean_charges_e": {"Zn": 1.4, "C": 1.08, "O": -1.26, "N": -1.35, "H": 0.23}, "charges_of_unlike_sites_e": {"C1": 1.74, "C2": 1.77, "C3": 0.43, "C4": 0.38, "C5": 1.08, "H1": 0.54, "H2": 0.1, "H3": 0.14, "H4": 0.15}, "mean_basin_volumes_Å3": {"Zn": 9.4, "C": 7.7, "O": 14.7, "N": 14.7, "H": 4.6}}, "structure": {"cell": {"a": 8.361, "b": 9.301, "c": 8.092, "beta": 93.36}, "sites": [["Zn", "4e", 0.123, 0.2411, 0.3766], ["C", "4e", 0.0233, 0.0185, 0.0925], ["C", "4e", 0.0856, 0.53, 0.0151], ["C", "4e", 0.4087, 0.0642, 0.8044], ["C", "4e", 0.4278, 0.5688, 0.6845], ["C", "4e", 0.4766, 0.2311, 0.4148], ["O", "4e", 0.0066, 0.0748, 0.802], ["O", "4e", 0.0883, 0.1386, 0.1214], ["O", "4e", 0.0977, 0.655, 0.0744], ["O", "4e", 0.2, 0.0485, 0.4805], ["N", "4e", 0.35, 0.3095, 0.3655], ["N", "4e", 0.3876, 0.699, 0.6141], ["H", "4e", 0.2751, 0.7432, 0.5941], ["H", "4e", 0.3297, 0.5192, 0.2564], ["H", "4e", 0.3386, 0.493, 0.7193], ["H", "4e", 0.4725, 0.1264, 0.4711]], "relaxed_in": "r²SCAN+rVV10", "starting_structure": "a measured one from the Crystallography Open Database"}, "ground_state": {"method": "r²SCAN+rVV10", "program": "our DFT code", "energy_above_hull_meV_per_atom": 146, "magnetic_order": "none"}, "run_times": {"this_property": ["Our DFT code, r²SCAN+rVV10 single point with Bader charges (64 atoms, 72 k-points): 44 s on 16 vCPUs (AMD EPYC)."]}}